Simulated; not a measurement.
{"formula": "CHKN4O", "space_group": "P2_1/c", "property": "band gap", "method": {"name": "HSE06, without phonons or spin–orbit coupling, but for the values that name the coupling", "program": "dft"}, "caution": "The crystal's structure or ground state is in some doubt; see the notes after the results.", "values": {"band_gap_eV": 5.03, "gap_type": "direct", "valence_top_at": "Γ", "conduction_bottom_at": "Γ", "least_direct_gap_eV": 5.03, "band_gap_with_spin_orbit_eV": 5.03}, "structure": {"cell": {"a": 3.966, "b": 12.834, "c": 7.928, "beta": 103.53}, "sites": [["K", "4e", 0.1295, 0.0074, 0.2686], ["C", "4e", 0.357, 0.7024, 0.0649], ["O", "4e", 0.2885, 0.6067, 0.0612], ["N", "4e", 0.1822, 0.7234, 0.4557], ["N", "4e", 0.327, 0.6297, 0.4988], ["N", "4e", 0.3855, 0.2455, 0.8237], ["N", "4e", 0.4151, 0.1444, 0.8687], ["H", "4e", 0.0358, 0.2323, 0.1475]], "relaxed_in": "r²SCAN+rVV10", "starting_structure": "a measured one from the Crystallography Open Database"}, "ground_state": {"method": "r²SCAN+rVV10", "program": "dft", "energy_above_hull_meV_per_atom": 212, "band_gap_eV": 3.97, "magnetic_order": "none"}, "notes_on_the_results": {"notes": ["Spin–orbit coupling doesn't change the gap in r²SCAN on this structure, and so is taken not to change HSE06's.", "The remaining notes are on the crystal's structure and ground state.", "Its volume ends 7% smaller than in the measured structure from which it began."], "on_the_method": {"known_error": "In our tests on crystals other than halides to which it gave 4 to 6 eV, HSE06 missed 14 measured band gaps by 0.4 eV on average, nearly always too narrow, and 28 edges of absorption by as much, either way."}}, "run_times": {"this_property": ["HSE06 single point with band energies (32 atoms, 20 k-points, bands at 6 k-points): 32 s on 16 vCPUs (AMD EPYC).", "r²SCAN single point (32 atoms, 24 k-points): 21 s on 4 vCPUs (AMD EPYC).", "r²SCAN single point (32 atoms, 112 k-points): 14 s on 16 vCPUs (AMD EPYC).", "r²SCAN single point with band energies (32 atoms, 24 k-points, bands at 74 k-points): 16 s on 16 vCPUs (AMD EPYC).", "r²SCAN single point with band energies (32 atoms, 24 k-points, bands at 5 k-points): 45 s on 4 vCPUs (Intel Xeon).", "r²SCAN+SOC single point with band energies (32 atoms, 24 k-points, with a search for the band edges over many further k-points): 25 s on 16 vCPUs (AMD EPYC).", "Together these used 28 vCPU-minutes.", "Of these, the runs added for a study of the band edges with spin–orbit coupling (methods run: r²SCAN, r²SCAN+SOC) used 19 vCPU-minutes.", "A calculation may also rest on runs that weren't added for it."]}}